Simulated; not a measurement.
{"formula": "YTaO4", "space_group": "I4_1/a", "property": "point defect", "of": {"defect": "Zr on Y's site"}, "method": {"name": "r²SCAN supercell at one k-point, searched from several starting structures in PBEsol, corrected for its size, and set against HSE06's band edges", "program": "VASP 6.6.1, with our DFT code for the band edges and the permittivity, and pydefect 0.10.1 for the correction"}, "notes": ["Charges from +1 to −3 were calculated, in a supercell of 60 atoms whose images lie 9.9 Å apart. There, at one mean-value k-point, away from Γ, VASP relaxed 19 defect structures with PBEsol, and then, with r²SCAN, the best at each charge that the defect held. A relaxation stops, often at its first step in the second functional, once it is predicted to gain under 4 meV more in the first or 8 meV in the second, and that gain is counted. One that runs out of steps may have up to 50 meV left. The size correction (after Kumagai and Oba) uses a static permittivity of 15 to 21 by axis.", "Where Zr has a partly filled d or f shell, its levels are less sure, since r²SCAN misplaces such a shell.", "The remaining notes are on the crystal's structure and ground state.", "In a wide-gap oxide of Ti, V, Nb, Ta, Mo or W, the gap in r²SCAN is typically 0 to 15% below the measured edge of absorption, by our tests."], "caution": "Some of these results are doubtful; see the notes after them.", "structure": {"origin_choice": 2, "cell": {"a": 5.198, "c": 10.96}, "sites": [["Y", "4a", 0, 0.25, 0.125], ["Ta", "4b", 0, 0.25, 0.625], ["O", "16f", 0.1793, 0.0015, 0.7156]], "relaxed_in": "r²SCAN", "starting_structure": "a guess, made by putting other elements into another crystal's structure, and relaxing or resizing it with learned potentials"}, "values": {"host_band_gap_eV": 6.06, "stable_charges": null, "transition_levels": [{"charges": "+1/0", "above_valence_band_eV": 5.2, "below_conduction_band_eV": 0.85}, {"charges": "0/-1", "above_valence_band_eV": null, "below_conduction_band_eV": null}, {"charges": "-1/-3", "above_valence_band_eV": null, "below_conduction_band_eV": null}], "formation_energy_with_fermi_level_at_valence_band_top_eV": {"+1": -3.85, "0": 1.35, "-1": null, "-2": 12.37, "-3": 17.4}, "formation_energy_with_fermi_level_in_mid_gap_eV": -0.83, "growth_for_these_energies": {"favours_the_defect": "most", "chemical_potentials_from_elements_at_0_K_eV": {"Zr": -2.56, "Y": -3.9}, "in_equilibrium_with": ["solid YTa₃O₉ from the Materials Project", "solid Ta₄O₅ (structure by analogy)", "solid ZrO₂ from the Materials Project"]}, "unpaired_electrons": {"+1": 0, "0": 1, "-1": 0, "-3": 0}, "capture_of_a_carrier": {"charge_before": -3, "captures": "hole", "zero_phonon_line_eV": 5.03, "relaxation_energy_eV": 0.86, "mean_phonon_energy_meV": 58, "huang_rhys_factor": 14.9, "classical_barrier_to_nonradiative_capture_eV": 5.04, "emission_peak_if_radiative_eV": 4.17, "emission_width_at_300_K_eV": 0.59}}, "ground_state": {"method": "r²SCAN", "program": "our DFT code", "energy_above_hull_meV_per_atom": 15, "magnetic_order": "none"}, "notes_on_the_results": {"notes": ["Aligned by the mean electrostatic potential, HSE06's valence-band top lies 0.71 eV below r²SCAN's, and its conduction-band bottom 0.40 eV above r²SCAN's, whose gap is 4.94 eV with the supercell's settings. These values leave out spin–orbit coupling, which narrows the ground state's gap by 0.02 eV. Unless it is said below, a deep level stays put while those edges move, so its depth changes by that edge's shift.", "At a charge of +1, it has 8 O at 2.19 to 2.28 Å, where Y had 8 O at 2.34 to 2.37 Å. At a charge of 0, with one unpaired electron and 72% of the atoms' spin on one Zr, it has 8 O at 2.27 to 2.32 Å, where Y had 8 O at 2.34 to 2.37 Å. At a charge of −3, it has 8 O at 2.09 to 2.42 Å, where Y had 8 O at 2.34 to 2.37 Å, and one Ta atom has moved 0.8 Å off its site.", "At a charge of −3 the defect can capture a hole from the valence-band top, which frees 5.03 eV. The atoms then move, by 2.3 amu^½ Å in mass-weighted distance, and give 0.86 eV to phonons, so the emission peaks at 4.17 eV. Of that relaxation, 0.30 eV is the correction for the cell's size, mostly for the ions' polarisation beyond it. The motion and its forces are only those within the cell. By the forces that set off that motion, the phonons' mean energy is 58 meV, and so the Huang–Rhys factor is 15. That makes the band 0.53 eV wide at half its height in the cold, and 0.59 eV at 300 K. The two states' parabolas cross 5.0 eV up, which is the classical barrier to capture without light. Any error in HSE06's gap passes into these energies. This capture is at the level (−2/−3), 5.03 eV above the valence-band top and 1.03 eV below the conduction-band bottom. That isn't among the levels above, since the state at a charge of −2 misses being stable by 0.32 eV where it comes nearest. In that state, with one unpaired electron and 70% of the atoms' spin on two Ta, it has 8 O at 2.09 to 2.36 Å, where Y had 8 O at 2.34 to 2.37 Å, and one Ta atom has moved 0.8 Å off its site. Stiff modes rule the phonons' mean energy, so the Huang–Rhys factor is a lower bound. This isn't the light of a transition within Zr's own d or f shells, which wasn't calculated. The hole is taken from its band's edge, though by this method it first traps itself in this crystal, by 0.48 eV, which would lower the zero-phonon line by as much. In our tests in GaN, this method's emission peaks were 0.15 to 0.9 eV too low.", "The closed shell at a charge of −1 came out unstable beside a stable open one, from whose structure it wasn't started. So a lower form or spin of it may have been missed, and its energy and levels aren't settled.", "These numbers aren't settled, and are only for information. The charges that came out stable are +1, 0 and −3. With the Fermi level at the valence-band top, the formation energy came out at 7.02 eV at a charge of −1. Counted from the valence-band top, the runs put the level (0/−3) at 5.35 eV.", "O₂ is taken as no richer than at 1000 K and 1 bar, and all else is at 0 K. With the Fermi level less than 3.85 eV above the valence-band top, or less than 0.26 eV below the conduction-band bottom, its energy is below zero, so it would form until it had pushed the Fermi level back.", "Its structure at a charge of −1 isn't described here, and may differ by bonds that are broken or made. Each charge's spin was chosen at a k-point that splits degenerate levels, and in PBEsol unless another came close there, so a higher one may be the true one. Only the nearest neighbours are listed, so longer bonds may be left out. In such a compound of Ta, HSE06's gap may be too wide as well as too narrow, and the levels' depths err with it. The edges' error also passes into the formation energies of charged states, and of those with a shallow or localised carrier.", "The remaining notes are on the crystal's structure and ground state.", "The crystal lies 15 meV per atom above another structure of this formula, a measured one (COD 1535553) in space group P2/c."], "on_the_method": {"known_error": "Twenty donors' levels were 0.15 eV from measured ones on average, but the seven deeper than 0.1 eV were 0.4 off and the worst 1.4; formation energies were 0.5 eV off for Schottky and Frenkel pairs, nearly all in halides, and a like calculation of neutral oxygen vacancies was 0.8 eV off."}}, "run_times": {"this_property": ["Our DFT code, r²SCAN single point (12 atoms, 75 k-points): 7 s on 4 vCPUs (Intel Xeon).", "Our DFT code, HSE06 single point with band energies (12 atoms, 32 k-points, bands at 4 k-points): 28 s on 16 vCPUs (Intel Xeon).", "Our DFT code, r²SCAN single point with band energies (12 atoms, 128 k-points, bands at 4 k-points): 9 s on 4 vCPUs (Intel Xeon).", "Our DFT code, r²SCAN DFPT Γ-point phonons, permittivity and Born charges with their ground state (12 atoms, 75 k-points, further k-points of its own for the field's response): 15 s on 16 vCPUs (AMD EPYC).", "pydefect, finite-size charge corrections, 22 runs: 2 to 6 s each on 4 vCPUs, summing to 65 s.", "Its runs, timed or not, include those on the perfect crystal, and any on an element, but not those behind its hull of competing phases."]}}